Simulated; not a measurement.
{"formula": "C32H20Cu2Mo4N4O17", "space_group": "P-1", "property": "orbital make-up of the electronic states", "method": {"name": "r²SCAN+rVV10, with Löwdin's projections of the states", "program": "our DFT code", "known_error": "In our tests on 61 crystals, our DFT code and VASP agreed within 0.05 eV on a centre and 1 point on a share nine times in ten, but another choice of orbitals often changes a share by 10 to 60% of itself, and typically moves a centre by 0.1 eV, or by 0.3 for an early metal's d and 0.7 for a metal's p."}, "notes": ["Our DFT code projects the states on free atoms' orbitals, made orthogonal by Löwdin's method, and our own script averages over energy, so counts and shares are approximate.", "A shell's centre is the mean energy of the middle 80% of its filled states, over all its element's atoms, and its marks are the means around their 10% and 90% points. Its count includes its share of the bonds, so a formally empty shell has one too.", "Energies are from the valence-band top, and states are counted down to −12 eV. A shell may have gaps between its marks, so its centre is a mean and needn't be a level. Weight in a distant band can pull a mark far out, and the centre too.", "The shares of the highest filled and the lowest empty state are means over any states that are degenerate with them. Those within 0.3 eV can differ, since a flatter band nearby can outweigh that state.", "The rest of the states lies in shells that aren't named, such as most elements' outer s, or in no orbital, as between the atoms. Most metals' empty p shells aren't projected on, so their neighbours' counts and shares take in part of that weight.", "The remaining notes are on the crystal's structure and ground state.", "r²SCAN binds monovalent Cu in oxides too weakly against divalent Cu and the metal, by about 0.1 eV for each Cu atom in our test against measurement. So it makes Cu₂O unstable against CuO and Cu, though the real one is stable.", "Without a U, the gap in r²SCAN+rVV10 of a compound with moments on an open d shell can be several times too narrow.", "r²SCAN+rVV10 can choose the wrong magnetic order, or give one to a crystal that really has none."], "caution": "Some of these results are doubtful; see the notes after them.", "structure": {"cell": {"a": 7.386, "b": 10.142, "c": 11.393, "alpha": 78.69, "beta": 87.56, "gamma": 84.25}, "sites": [["N", "2i", 0.1284, 0.4811, 0.6678], ["N", "2i", 0.1703, 0.2618, 0.5741], ["H", "2i", 0.0533, 0.5735, 0.8096], ["H", "2i", 0.1556, 0.7953, 0.7112], ["H", "2i", 0.1508, 0.0589, 0.595], ["H", "2i", 0.2031, 0.4202, 0.0763], ["H", "2i", 0.2878, 0.8221, 0.5013], ["H", "2i", 0.3091, 0.0429, 0.3956], ["H", "2i", 0.4016, 0.709, 0.3295], ["H", "2i", 0.4181, 0.2474, 0.2702], ["H", "2i", 0.4591, 0.5, 0.2494], ["H", "2i", 0.4417, 0.2625, 0.0113], ["Cu", "2i", 0.0631, 0.294, 0.7335], ["Mo", "2i", 0.1333, 0.9958, 0.1384], ["Mo", "2i", 0.4355, 0.0533, 0.8599], ["C", "2i", 0.1129, 0.5878, 0.72], ["C", "2i", 0.17, 0.7128, 0.6629], ["C", "2i", 0.2, 0.146, 0.5359], ["C", "2i", 0.2048, 0.4932, 0.5565], ["C", "2i", 0.2283, 0.686, 0.0881], ["C", "2i", 0.2307, 0.3742, 0.507], ["C", "2i", 0.2428, 0.7268, 0.5483], ["C", "2i", 0.2648, 0.6146, 0.492], ["C", "2i", 0.2892, 0.1379, 0.4263], ["C", "2i", 0.3219, 0.3758, 0.3956], ["C", "2i", 0.3325, 0.4558, 0.0426], ["C", "2i", 0.3492, 0.2524, 0.3555], ["C", "2i", 0.3539, 0.6152, 0.3782], ["C", "2i", 0.3636, 0.5904, 0.037], ["C", "2i", 0.3844, 0.4997, 0.3333], ["C", "2i", 0.4679, 0.3663, 0.0065], ["O", "1a", 0, 0, 0], ["O", "2i", -0.0109, 0.1169, 0.7583], ["O", "2i", 0.0729, 0.1512, 0.1697], ["O", "2i", 0.0819, 0.6417, 0.136], ["O", "2i", 0.2747, 0.8024, 0.0844], ["O", "2i", 0.3315, 0.2137, 0.8045], ["O", "2i", 0.317, 0.939, 0.8132], ["O", "2i", 0.3533, 0.9497, 0.2372], ["O", "2i", 0.3547, 0.0506, 0.0257]], "relaxed_in": "r²SCAN+rVV10", "starting_structure": "a measured one from the Crystallography Open Database"}, "values": {"filled_shells": {"N 2p": {"electrons_per_atom": 3.6, "centre_eV": -5.14, "lower_mark_eV": -10.2, "upper_mark_eV": -1.5}, "H 1s": {"electrons_per_atom": 0.7, "centre_eV": -5.98, "lower_mark_eV": -10.2, "upper_mark_eV": -3.2}, "Cu 3d": {"electrons_per_atom": 9.2, "centre_eV": -2.01, "lower_mark_eV": -4.4, "upper_mark_eV": -0.4}, "Mo 4d": {"electrons_per_atom": 3.4, "centre_eV": -4.49, "lower_mark_eV": -6.2, "upper_mark_eV": -2.7}, "C 2p": {"electrons_per_atom": 2.7, "centre_eV": -5.16, "lower_mark_eV": -10.0, "upper_mark_eV": -1.3}, "O 2p": {"electrons_per_atom": 4.7, "centre_eV": -2.98, "lower_mark_eV": -6.1, "upper_mark_eV": -1.0}}, "shares_within_0.3_eV_of_the_valence_band_top_percent": {"Cu 3d": 43, "O 2p": 28, "N 2p": 11, "C 2p": 9, "Mo 4d": 2, "H 1s": 1, "the rest": 7}, "shares_within_0.3_eV_of_the_conduction_band_bottom_percent": {"Cu 3d": 54, "O 2p": 14, "N 2p": 12, "Mo 4d": 7, "C 2p": 4, "H 1s": 1, "the rest": 8}, "shares_of_the_highest_filled_state_percent": {"Cu 3d": 31, "O 2p": 30, "N 2p": 20, "C 2p": 8, "H 1s": 2, "Mo 4d": 1, "the rest": 9}, "shares_of_the_lowest_empty_state_percent": {"Cu 3d": 51, "O 2p": 13, "Mo 4d": 12, "N 2p": 11, "C 2p": 4, "H 1s": 1, "the rest": 8}, "other_spins_edge_below_the_valence_band_top_eV": 0.1, "other_spins_edge_above_the_conduction_band_bottom_eV": 0.55, "top_and_bottom_have_opposite_spins": true}, "ground_state": {"method": "r²SCAN+rVV10", "program": "our DFT code", "energy_above_hull_meV_per_atom": 191, "magnetic_order": "ferromagnetic", "kind_of_order_is_decided_in_this_method": false}, "notes_on_the_results": {"notes": ["What a shell has below the lowest energy that is counted, as in the 2s bands of N, O and F, is left out, so its count can be short. That limit may run through a band here, so the marks and centres of N 2p, H 1s and C 2p may depend on it.", "The remaining notes are on the crystal's structure and ground state.", "The magnetic order is undecided, since the lowest states are too close to rank with confidence.", "The gap depends on the order: in r²SCAN+rVV10 and on the same k-points, another state, with opposed spins and no net moment, has a gap that is 0.07 eV wider."]}, "run_times": {"this_property": ["Our DFT code, r²SCAN+rVV10 single point with density of states (79 atoms, 36 k-points, 240-point k-mesh for the density of states, spin-polarised): 12 min on 16 vCPUs (AMD EPYC)."]}}